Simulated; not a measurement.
{"formula": "Ti2Rh", "space_group": "I4/mmm", "property": "vacancy", "of": {"defect": "Rh vacancy", "charge": 0}, "method": {"name": "r²SCAN supercell, relaxed in a fixed cell", "program": "dft", "known_error": "In 25 pure metals the vacancy's energy was 0.3 eV from the measured one on average and up to 1.1 eV off; no alloy or metallic compound was checked, and of magnetic compounds only two oxides, whose O vacancies were 0.3 and 0.9 eV too high."}, "notes": ["It is in a supercell of 51 atoms that repeats every 9.8 Å.", "In the compound the chemical potential of Rh is at most its element's, and wherever it is lower, the vacancy costs less by as much."], "structure": {"cell": {"a": 3.049, "c": 9.808}, "sites": [["Ti", "4e", 0, 0, 0.3384], ["Rh", "2a", 0, 0, 0]], "relaxed_in": "r²SCAN", "starting_structure": "a calculated one from the Materials Project"}, "values": {"formation_energy_with_its_atom_put_in_its_element_eV": 2.86, "the_same_with_no_atom_moved_eV": 3.15, "element_as": "fcc Rh (space group Fm-3m)", "change_of_net_moment_muB": 0.0}, "ground_state": {"method": "r²SCAN", "program": "dft", "energy_above_hull_meV_per_atom": 0, "magnetic_order": "none"}, "notes_on_the_results": {"notes": ["Relaxing moves the nearest atoms: 8 Ti by 0.08 Å inwards on average; 4 Rh by 0.04 Å outwards on average.", "A learned potential (PET-OMat) gave DFT its first guess, and found no other low minimum by pushing the atoms around this vacancy."]}, "run_times": {"this_property": ["The learned potential PET-OMat, relaxations of a supercell with a vacancy (50 atoms, 1 defect position): 21 s on 16 vCPUs (AMD EPYC).", "r²SCAN relaxation in a fixed cell, 2 runs (3×3×3 k-mesh, 4 steps): 68 s (50 atoms) and 2.4 min (51 atoms) on 16 vCPUs (AMD EPYC).", "r²SCAN single point, 5 runs: from 13 s (3 atoms, 3,264 k-points) to 1.7 min (50 atoms, 3×3×3 k-mesh, spin-polarised) on 16 vCPUs (AMD EPYC), summing to 4.6 min.", "r²SCAN single point (3 atoms, 459 k-points): 7 s on 4 vCPUs (AMD EPYC).", "Together these used 2.3 vCPU-hours.", "Its runs, timed or not, include those on the perfect crystal, but not any shared ones behind its element's energy."]}}